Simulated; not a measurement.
{"material": "amorphous SiO₂/largely crystalline HfO₂ with an oxide layer of 75% Bi and 25% La", "family": "dipole layers between amorphous silica and largely crystalline hafnia", "design": {"dopant": "La", "codopant": "Bi", "share": 75}, "added_cations_1e14_per_cm2": {"Bi": 5.44, "La": 1.81}, "method": "Learned potentials made this structure. NEP89 quenched the two films, and PET-MAD relaxed them, and then, with every mass set to 25 u, melted the middle of the stack at 5000 K, held it at 3200 K for 4.5 ps, cooled it to 1400 K in 9 ps and then to 100 K, and relaxed it. r²SCAN at 500 eV (PAW, Γ point, dipole correction) then relaxed it for up to 12 steps, towards 0.12 eV/Å. Atoms tagged 0 stayed where the potentials put them, and those tagged 2 moved as one body. The undoped stacks' and crystalline oxides' values were calculated beforehand in the DFT code, with the same PAW files. A threshold shift is the vacuum step of a blank, which is the same stack with a layer of HfO₂, less this stack's.", "check_against_measurements": "This method missed its check: for six elements, differences between mean shifts were 0.32 V off, where 0.25 was allowed and predicting no change gives 0.44. That supports a large change's direction, and not its size. The other quantities are unchecked. No measured shift was compared for Bi.", "limits": "There is no silicon channel, gate metal or fixed charge, and the layer was put at the interface by hand. The potentials have no explicit long-range electrostatics. PET-MAD's energies favour large dipoles more than r²SCAN's do, so it probably exaggerates differences between layers. The slab's free faces can set its gap. The melt's height is fixed by an assumed volume for each oxide, which the added thickness mostly repeats.", "note": "This is one small glass. Its step scatters from glass to glass by 0.6 to 1.2 V, depending on the layer, so only the mean of many is a prediction. A state's shares are as the DFT code divides it among the atoms, and another division would give other shares.", "zero_of_the_shifts": "The blank only adds HfO₂ to HfO₂, which should shift nothing, yet its vacuum step lies 0.26 ± 0.05 V from that of the stack with no layer, for an unknown cause. So the zero of these shifts is unsure by about that much, and those from the blank were mostly more negative than the measured ones.", "threshold_shift_of_all_cells_V": {"mean": -0.705, "standard_error": 0.06, "cells": 126, "mean_from_the_stack_with_no_layer": -0.448}, "r2SCAN": {"vacuum_step_hafnia_less_silica_eV": -0.843, "slab_gap_eV": 3.43, "highest_filled_state_shares": {"O": 0.87, "Si": 0.0, "Hf": 0.04, "La": 0.0, "Bi": 0.08}, "lowest_empty_state_shares": {"O": 0.45, "Si": 0.02, "Hf": 0.01, "La": 0.02, "Bi": 0.5}, "threshold_shift_V": -0.579, "largest_force_left_eV_per_angstrom": 0.108, "dopants": {"Bi": {"effective_coordination_number": 3.69, "oxygen_bond_angstrom": 2.182, "share_of_its_oxygens_on_Si": 0.18, "share_of_its_oxygens_on_Hf": 0.65}, "La": {"effective_coordination_number": 5.76, "oxygen_bond_angstrom": 2.477, "share_of_its_oxygens_on_Si": 0.33, "share_of_its_oxygens_on_Hf": 0.58}}, "Si_O_Si_bridges": 46, "oxygens_on_one_Si": 4, "O_O_bonds": 0}, "structure_from_the_learned_potentials": {"cell_angstrom": [10.5, 10.5, 30.0], "elements": "O O Si O O O O O O Si Si O Si Si Si O O O Si O O O Si O O O Si Si O O Si O O O Si O Si O O Si O O O O O Si O Si O Si Si O O Si Si Si O O O O O Si O O O O Si Si O O O O Hf Hf O Hf O O Hf O Hf O O Hf Hf O Hf O Hf O O O O O O Hf O O O O O Hf O Hf O O Hf Hf O O Hf O O O O O O O O O Hf O O O O Hf O O Hf Hf Hf O O Hf O Hf Hf O O O O O Hf O O O O O O La O La O O Bi O Bi Bi Bi Bi O Bi O O", "tags": "10000100011111010100010000011110100100011101110110011100100100010010101011121212111122212122221111112211112121212221212212112212111122222222112211111111111111111111", "positions_angstrom": [[5.389, 4.298, 10.394], [2.27, 1.735, 8.594], [4.449, 5.534, 6.396], [8.019, 7.15, 5.404], [8.524, 3.012, 6.628], [10.318, 5.311, 10.661], [5.318, 6.712, 5.656], [0.569, 9.319, 8.844], [6.514, 10.289, 7.894], [2.763, 0.753, 9.787], [2.578, 7.726, 11.987], [5.951, 8.51, 10.016], [9.362, 1.888, 12.647], [1.427, 0.125, 12.352], [6.81, 8.898, 8.712], [6.987, 8.68, 20.482], [5.598, 1.404, 6.031], [8.339, 9.054, 9.329], [6.651, 0.181, 6.296], [6.735, 7.722, 7.602], [9.37, 0.597, 8.048], [6.84, 2.485, 15.102], [8.494, 4.187, 7.741], [1.124, 5.967, 8.52], [9.398, 8.479, 7.095], [2.342, 7.92, 7.373], [1.857, 1.486, 7.006], [9.421, 3.979, 10.37], [3.549, 3.578, 12.59], [2.652, 6.346, 12.9], [6.589, 2.41, 13.532], [7.057, 4.287, 8.441], [2.128, 6.433, 16.985], [2.818, 5.676, 6.302], [5.484, 4.293, 8.786], [1.184, 4.243, 13.285], [4.62, 2.615, 6.529], [8.17, 0.663, 5.859], [8.886, 5.684, 7.325], [5.735, 7.968, 11.552], [1.52, 0.394, 10.779], [6.202, 6.38, 11.691], [1.88, 10.378, 6.774], [4.094, 8.109, 11.676], [9.787, 2.678, 11.274], [1.238, 5.882, 10.112], [4.791, 5.529, 7.992], [2.425, 4.748, 12.421], [6.462, 8.787, 12.701], [1.972, 9.331, 8.008], [1.638, 6.504, 7.053], [7.983, 4.524, 10.876], [7.773, 1.556, 12.69], [6.5, 4.803, 11.483], [9.27, 1.555, 6.724], [6.573, 7.714, 5.982], [1.636, 7.347, 10.71], [0.367, 1.914, 6.447], [4.869, 4.063, 5.797], [5.188, 1.656, 13.104], [4.868, 2.918, 8.13], [9.285, 6.987, 6.442], [3.149, 9.836, 9.0], [6.497, 3.94, 12.863], [9.59, 3.572, 8.769], [6.321, 9.27, 5.509], [3.798, 1.984, 12.37], [9.541, 9.507, 8.351], [3.826, 1.466, 10.803], [3.066, 2.214, 6.209], [2.3, 4.85, 10.78], [0.346, 6.641, 6.051], [4.887, 1.813, 20.142], [3.309, 3.568, 17.974], [10.301, 0.47, 20.928], [3.126, 0.739, 23.059], [6.458, 0.616, 20.972], [8.375, 9.831, 22.58], [4.939, 9.2, 20.537], [6.624, 7.426, 24.593], [1.173, 4.992, 20.456], [3.066, 5.823, 20.939], [2.385, 1.69, 18.514], [8.313, 10.328, 20.314], [10.125, 5.987, 23.07], [3.121, 4.613, 24.544], [8.379, 3.322, 24.166], [8.501, 1.829, 19.657], [4.877, 8.574, 24.164], [2.963, 8.639, 20.299], [1.377, 7.103, 22.778], [4.874, 1.858, 22.773], [4.876, 7.105, 22.775], [3.123, 9.863, 24.527], [4.254, 5.32, 18.415], [8.205, 7.123, 20.142], [9.594, 8.521, 20.515], [8.778, 0.08, 15.656], [0.081, 8.115, 16.464], [0.004, 3.26, 20.501], [10.124, 7.425, 24.593], [3.126, 5.986, 23.07], [3.456, 0.658, 21.018], [10.069, 10.025, 17.041], [5.018, 2.327, 18.094], [1.188, 6.975, 19.526], [6.624, 5.989, 23.067], [4.954, 5.079, 20.367], [10.129, 2.173, 24.587], [8.314, 6.584, 15.139], [8.376, 8.577, 24.165], [0.807, 10.095, 18.823], [8.38, 4.581, 22.587], [1.38, 1.857, 22.768], [1.371, 9.829, 22.58], [8.505, 10.146, 18.348], [6.628, 9.869, 24.536], [4.947, 10.424, 18.972], [4.881, 9.83, 22.581], [10.13, 4.615, 24.544], [3.126, 7.129, 18.81], [3.125, 2.169, 24.593], [6.266, 3.378, 20.444], [2.962, 3.044, 16.12], [4.871, 4.579, 22.588], [4.875, 3.322, 24.168], [10.207, 1.721, 17.418], [6.626, 4.616, 24.538], [8.341, 3.714, 20.365], [1.01, 9.108, 20.513], [0.467, 1.693, 19.28], [6.847, 5.81, 20.937], [8.374, 7.106, 22.776], [10.127, 0.738, 23.06], [6.625, 2.176, 24.589], [1.376, 8.573, 24.164], [6.625, 0.74, 23.061], [3.128, 7.423, 24.596], [10.125, 9.867, 24.535], [8.377, 1.857, 22.773], [4.964, 7.286, 19.725], [3.659, 3.441, 20.155], [1.378, 3.322, 24.166], [1.376, 4.578, 22.585], [6.501, 8.561, 15.861], [8.161, 7.115, 18.194], [10.428, 0.612, 12.838], [3.263, 8.7, 17.468], [1.812, 9.045, 12.683], [1.082, 2.288, 15.334], [9.572, 2.836, 13.944], [7.75, 2.028, 17.251], [1.44, 10.444, 16.005], [2.519, 1.148, 13.08], [2.093, 8.236, 15.736], [1.442, 4.302, 18.582], [3.722, 0.424, 17.283], [9.69, 5.0, 13.934], [7.927, 8.832, 14.374], [0.051, 5.964, 17.446], [10.476, 4.556, 15.771], [6.825, 6.647, 16.643], [9.798, 5.751, 20.856], [8.301, 4.223, 18.518]]}, "structure_after_r2SCAN": {"cell_angstrom": [10.5, 10.5, 30.0], "elements": "O O Si O O O O O O Si Si O Si Si Si O O O Si O O O Si O O O Si Si O O Si O O O Si O Si O O Si O O O O O Si O Si O Si Si O O Si Si Si O O O O O Si O O O O Si Si O O O O Hf Hf O Hf O O Hf O Hf O O Hf Hf O Hf O Hf O O O O O O Hf O O O O O Hf O Hf O O Hf Hf O O Hf O O O O O O O O O Hf O O O O Hf O O Hf Hf Hf O O Hf O Hf Hf O O O O O Hf O O O O O O La O La O O Bi O Bi Bi Bi Bi O Bi O O", "tags": "10000100011111010100010000011110100100011101110110011100100100010010101011121212111122212122221111112211112121212221212212112212111122222222112211111111111111111111", "positions_angstrom": [[5.419, 4.345, 10.386], [2.27, 1.735, 8.594], [4.449, 5.534, 6.396], [8.019, 7.15, 5.404], [8.524, 3.012, 6.628], [10.401, 5.286, 10.665], [5.318, 6.712, 5.656], [0.569, 9.319, 8.844], [6.514, 10.289, 7.894], [2.782, 0.752, 9.772], [2.609, 7.691, 11.966], [5.937, 8.493, 9.996], [9.424, 1.913, 12.65], [1.488, 0.128, 12.338], [6.81, 8.898, 8.712], [7.15, 8.736, 20.215], [5.598, 1.404, 6.031], [8.338, 9.054, 9.326], [6.651, 0.181, 6.296], [6.735, 7.722, 7.602], [9.37, 0.597, 8.048], [6.846, 2.449, 15.01], [8.494, 4.187, 7.741], [1.124, 5.967, 8.52], [9.398, 8.479, 7.095], [2.342, 7.92, 7.373], [1.857, 1.486, 7.006], [9.457, 3.991, 10.368], [3.709, 3.559, 12.475], [2.635, 6.27, 12.831], [6.652, 2.378, 13.44], [7.057, 4.287, 8.441], [2.297, 6.554, 16.744], [2.818, 5.676, 6.302], [5.484, 4.293, 8.786], [1.287, 4.01, 13.039], [4.62, 2.615, 6.529], [8.17, 0.663, 5.859], [8.886, 5.684, 7.325], [5.772, 7.982, 11.552], [1.546, 0.413, 10.766], [6.266, 6.403, 11.718], [1.88, 10.378, 6.774], [4.136, 8.081, 11.726], [9.812, 2.692, 11.264], [1.303, 5.864, 10.096], [4.791, 5.529, 7.992], [2.523, 4.664, 12.302], [6.521, 8.869, 12.634], [1.972, 9.331, 8.008], [1.638, 6.504, 7.053], [8.032, 4.59, 10.838], [7.851, 1.544, 12.633], [6.552, 4.827, 11.464], [9.27, 1.555, 6.724], [6.573, 7.714, 5.982], [1.688, 7.338, 10.671], [0.367, 1.914, 6.447], [4.869, 4.063, 5.797], [5.284, 1.59, 12.994], [4.868, 2.918, 8.13], [9.285, 6.987, 6.442], [3.149, 9.836, 9.0], [6.557, 3.915, 12.801], [9.59, 3.572, 8.769], [6.321, 9.27, 5.509], [3.9, 1.956, 12.289], [9.541, 9.507, 8.351], [3.896, 1.444, 10.727], [3.066, 2.214, 6.209], [2.421, 4.842, 10.665], [0.346, 6.641, 6.051], [5.053, 1.871, 19.885], [3.481, 3.645, 17.681], [10.479, 0.526, 20.615], [3.286, 0.777, 22.752], [6.624, 0.664, 20.671], [8.536, 9.869, 22.273], [5.114, 9.246, 20.234], [6.785, 7.464, 24.287], [1.34, 5.054, 20.144], [3.237, 5.884, 20.628], [2.455, 1.768, 18.132], [8.475, 10.372, 20.03], [10.286, 6.025, 22.763], [3.282, 4.651, 24.237], [8.54, 3.36, 23.86], [8.689, 1.891, 19.408], [5.038, 8.612, 23.857], [3.144, 8.704, 20.005], [1.538, 7.141, 22.471], [5.035, 1.896, 22.466], [5.037, 7.143, 22.469], [3.284, 9.901, 24.22], [4.457, 5.373, 18.112], [8.382, 7.186, 19.918], [9.761, 8.586, 20.251], [8.748, -0.221, 15.287], [0.193, 8.119, 16.116], [0.173, 3.328, 20.116], [10.285, 7.463, 24.286], [3.286, 6.024, 22.763], [3.61, 0.718, 20.707], [10.14, 10.028, 16.686], [5.179, 2.381, 17.836], [1.345, 7.067, 19.281], [6.785, 6.027, 22.76], [5.118, 5.132, 20.075], [10.29, 2.21, 24.28], [8.58, 6.069, 15.258], [8.536, 8.615, 23.858], [0.904, 10.112, 18.482], [8.541, 4.619, 22.28], [1.54, 1.895, 22.461], [1.532, 9.866, 22.273], [8.622, 10.204, 18.066], [6.788, 9.907, 24.229], [5.128, 10.497, 18.674], [5.042, 9.868, 22.274], [10.291, 4.653, 24.238], [3.285, 7.191, 18.535], [3.286, 2.207, 24.287], [6.441, 3.419, 20.18], [3.236, 3.122, 15.822], [5.032, 4.617, 22.281], [5.036, 3.36, 23.862], [10.248, 1.704, 17.049], [6.787, 4.654, 24.231], [8.502, 3.796, 20.084], [1.179, 9.156, 20.187], [0.529, 1.705, 18.928], [7.019, 5.844, 20.639], [8.535, 7.144, 22.469], [10.288, 0.776, 22.754], [6.786, 2.213, 24.283], [1.536, 8.61, 23.858], [6.786, 0.778, 22.755], [3.289, 7.461, 24.289], [10.286, 9.905, 24.228], [8.538, 1.895, 22.467], [5.146, 7.341, 19.417], [3.828, 3.495, 19.852], [1.539, 3.359, 23.859], [1.536, 4.615, 22.278], [6.616, 8.111, 15.589], [8.328, 7.138, 17.987], [10.523, 0.669, 12.843], [3.39, 8.824, 17.237], [1.83, 9.03, 12.627], [1.306, 2.365, 15.12], [9.588, 2.878, 13.947], [7.764, 2.098, 17.085], [1.481, 10.455, 15.675], [2.643, 1.115, 13.016], [2.262, 8.326, 15.48], [1.671, 4.444, 18.28], [3.894, 0.493, 17.014], [9.857, 5.017, 13.804], [8.05, 8.558, 14.191], [0.201, 6.044, 17.118], [10.972, 4.671, 15.486], [6.986, 6.308, 16.608], [9.936, 5.771, 20.546], [8.33, 4.241, 18.206]]}, "run_times": ["melt and quench of 2 cells with the learned potential PET-MAD, 64 runs (164 atoms): 2,636 to 8,797 s each on 4 vCPUs (AMD EPYC, Intel Xeon).", "r²SCAN relaxation, 127 runs (164 atoms): 116 to 1,249 s each on 16 vCPUs (AMD EPYC, Intel Xeon).", "HSE06 single point, 4 runs (164 atoms): 659 to 1,110 s each on 16 vCPUs (Intel Xeon)."]}